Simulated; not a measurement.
{"formula": "C30H30O6S2", "space_group": "C2", "property": "effective masses", "method": {"name": "r²SCAN+rVV10 without spin–orbit coupling or phonons, as the bare bands' conductivity masses, averaged over each edge's carriers at 300 K", "program": "The DFT code and BoltzTraP2 26.3.1"}, "notes": ["A carrier's mass is the harmonic mean over directions.", "The distance to the next band is the least at one k-point, among the states within 0.1 eV of the edge.", "A density-of-states mass gives the effective density of states at 300 K, and can lie under the conductivity mass where a band isn't parabolic.", "Values are capped at 50 mₑ. A heavier mass is only rough, and the interpolation's noise can make it far too light.", "Coordinates of k are in the reciprocal axes of the conventional cell.", "The remaining notes are on the crystal's structure and ground state.", "In a crystal of molecules, the gap in r²SCAN+rVV10 was typically 35 to 45% narrower than by G₀W₀ in our tests."], "values": {"electron_mass_mₑ": 12, "electron_masses_by_direction_mₑ": {"along b": 8.2, "at 7° from the normal to the ab plane": 12, "at 7° from a": 26}, "electron_density_of_states_mass_mₑ": 6.6, "effective_density_of_conduction_states_at_300_K_per_cm3": 4.3e+20, "conduction_bottom_at": "zone-boundary point k = (1, 0, 0)", "distance_to_the_next_conduction_band_eV": 0.01, "hole_mass_mₑ": 11, "hole_masses_by_direction_mₑ": {"along b": 4.3, "along c": "over 50", "normal to the bc plane": "over 50"}, "hole_density_of_states_mass_mₑ": 12, "effective_density_of_valence_states_at_300_K_per_cm3": 9.9e+20, "valence_top_at": "zone-boundary point k = (0, 0, 0.5)", "distance_to_the_next_valence_band_eV": 0.01}, "structure": {"cell": {"a": 13.338, "b": 10.457, "c": 9.907, "beta": 113.39}, "sites": [["C", "4c", 0.0594, 0.0107, 0.0447], ["C", "4c", 0.0704, 0.742, 0.3758], ["C", "4c", 0.0828, 0.8524, 0.7838], ["C", "4c", 0.111, 0.1061, 0.1478], ["C", "4c", 0.1227, 0.9104, 0.0276], ["C", "4c", 0.1432, 0.4898, 0.1896], ["C", "4c", 0.1623, 0.3836, 0.4266], ["C", "4c", 0.1754, 0.5791, 0.1109], ["C", "4c", 0.171, 0.1374, 0.6659], ["C", "4c", 0.2018, 0.4741, 0.3412], ["C", "4c", 0.223, 0.1016, 0.2312], ["C", "4c", 0.2044, 0.0479, 0.5886], ["C", "4c", 0.2149, 0.5, 0.7833], ["C", "4c", 0.2336, 0.9043, 0.1162], ["C", "4c", 0.2324, 0.1539, 0.8151], ["H", "4c", 0.0332, 0.9391, 0.7429], ["H", "4c", 0.0615, 0.1839, 0.1603], ["H", "4c", 0.1048, 0.823, 0.4496], ["H", "4c", 0.0837, 0.4156, 0.4253], ["H", "4c", 0.0901, 0.6542, 0.4399], ["H", "4c", 0.0705, 0.4324, 0.1342], ["H", "4c", 0.1038, 0.738, 0.2914], ["H", "4c", 0.0983, 0.1951, 0.612], ["H", "4c", 0.1285, 0.5922, -0.0058], ["H", "4c", 0.1274, 0.4951, 0.7204], ["H", "4c", 0.1471, 0.2883, 0.378], ["H", "4c", 0.1681, 0.8702, 0.8024], ["H", "4c", 0.1582, 0.0371, 0.471], ["H", "4c", 0.22, 0.3762, 0.5407], ["H", "4c", 0.2631, 0.1781, 0.3073], ["O", "4c", 0.0459, 0.7514, 0.689], ["O", "4c", 0.072, 0.3035, 0.8163], ["O", "4c", 0.0775, 0.8176, 0.923], ["S", "4c", 0.1886, 0.2737, 0.9115]], "relaxed_in": "r²SCAN+rVV10", "starting_structure": "a measured one from the Crystallography Open Database"}, "ground_state": {"method": "r²SCAN+rVV10", "program": "dft", "energy_above_hull_meV_per_atom": 228, "magnetic_order": "none"}, "notes_on_the_results": {"notes": ["Holes, whose edge lies at the zone-boundary point k = (0, 0, 0.5): 4.30 mₑ along b, 58 along c and 86 normal to the bc plane, with a harmonic mean of 11.5. Their density-of-states mass, with all bands and valleys, is 11.6 mₑ. At the edge's own wavevector, the next band lies 0.28 eV lower. Among the states within 0.1 eV of the edge, that vertical distance falls to about 0.01 eV.", "The remaining notes are on the crystal's structure and ground state.", "Its volume ends 9% smaller than in the measured structure from which it began. The calculation leaves out thermal and zero-point expansion."], "on_the_method": {"known_error": "We have no test on crystals of molecules or on bands as narrow as its electrons' and holes', whose masses depend strongly on the functional, and whose real carriers often hop as small polarons."}}, "run_times": {"this_property": ["r²SCAN+rVV10 single point with band energies, 6 runs (68 atoms, 18 k-points): from 17 s (bands at 1 k-point) to 3.8 min (bands at 320 k-points) on 16 vCPUs (Intel Xeon), summing to 12 min.", "BoltzTraP2, band interpolation and Boltzmann transport (68 atoms, 7 bands, 323 irreducible k-points): 5 s on 4 vCPUs (AMD EPYC).", "Together these used 3.1 vCPU-hours."]}}